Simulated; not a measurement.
{"formula": "RbTl2TiBr6", "space_group": "P-1", "property": "electric field gradients and quadrupole couplings", "method": {"name": "r²SCAN+U+rVV10 (U = 1.4 eV on Ti)", "program": "dft", "known_error": "In our tests on 74 crystals, none a known magnet or with a U, 83 quadrupole couplings lay typically 10% from the measured ones, but small ones can be far off, and in four salts with nearly degenerate d orbitals Fe's Mössbauer splittings were mostly 1.6 to 3 times too large."}, "notes": ["The gradients are for atoms at rest. Vzz is the tensor's principal value of largest size. A coupling is the size of eQVzz/h, for the isotope's tabulated quadrupole moment Q (Stone, IAEA, INDC(NDS)-0833, 2021). A site's number counts its element's sites in the structure's order.", "Spin–orbit coupling is left out, which can move the gradients at and beside Tl. In our tests it moved some heavy elements' by next to nothing, and Bi's in Bi₂Se₃ by over half.", "We haven't compared a gradient at Tl with measurement, so the known error doesn't cover it.", "The gradients are those of the magnetic state, whose order, uneven filling of the orbitals or slight distortion can give a site a gradient or an asymmetry that the structure's symmetry forbids. Where it makes a site's atoms differ, the largest is given. An NQR line leaves out the hyperfine field of that order, which would split it.", "The remaining notes are on the crystal's structure and ground state.", "In our tests on five chlorides and bromides, the gap in r²SCAN with a U was up to 1.5 eV too narrow.", "r²SCAN+U+rVV10 can choose the wrong magnetic order, or give one to a crystal that really has none.", "A U can give moments to a compound with one d electron that really has none, as it does the metal SrVO₃, and VO₂, whose ions really pair.", "With a U, an order of the d orbitals can distort a crystal far more than it really does."], "caution": "Some of these results are doubtful; see the notes after them.", "values": {"sites": {"Rb": {"Vzz_1e21_V_per_m2": 3.7, "asymmetry": 0.08, "isotope": "87Rb", "quadrupole_coupling_size_MHz": 11.9, "highest_NQR_line_MHz": 5.97}, "Tl": {"Vzz_1e21_V_per_m2": 1.4, "asymmetry": 0.94}, "Ti": {"Vzz_1e21_V_per_m2": 8.43, "asymmetry": 0.21, "isotope": "49Ti", "quadrupole_coupling_size_MHz": 50.4, "highest_NQR_line_MHz": 10.7}, "Br1": {"Vzz_1e21_V_per_m2": 13.9, "asymmetry": 0.36, "Vzz_axis": "towards a neighbouring Ti", "isotope": "79Br", "quadrupole_coupling_size_MHz": 103, "highest_NQR_line_MHz": 52.9}, "Br2": {"Vzz_1e21_V_per_m2": 13.3, "asymmetry": 0.16, "Vzz_axis": "towards a neighbouring Ti", "isotope": "79Br", "quadrupole_coupling_size_MHz": 99.2, "highest_NQR_line_MHz": 49.8}, "Br3": {"Vzz_1e21_V_per_m2": 14.5, "asymmetry": 0.38, "Vzz_axis": "towards a neighbouring Ti", "isotope": "79Br", "quadrupole_coupling_size_MHz": 108, "highest_NQR_line_MHz": 55.3}}}, "structure": {"cell": {"a": 7.42, "b": 7.523, "c": 7.559, "alpha": 67.63, "beta": 67.75, "gamma": 67.7}, "sites": [["Rb", "1a", 0, 0, 0], ["Tl", "2i", 0.2678, 0.2595, 0.2707], ["Ti", "1h", 0.5, 0.5, 0.5], ["Br", "2i", 0.1755, 0.3803, 0.6784], ["Br", "2i", 0.3122, 0.8234, 0.6201], ["Br", "2i", 0.3846, 0.6815, 0.1777]], "relaxed_in": "r²SCAN+U+rVV10 (U = 1.4 eV on Ti)", "starting_structure": "a calculated one from the Alexandria database"}, "ground_state": {"method": "r²SCAN+U+rVV10", "program": "dft", "energy_above_hull_meV_per_atom": 41, "magnetic_order": "ferromagnetic", "kind_of_order_is_decided_in_this_method": false}, "notes_on_the_results": {"notes": ["By Löwdin's projections, Br1's p orbital along the axis of Vzz holds 1.75 electrons, and the two across it 1.86 each on average; Br2's p orbital along the axis of Vzz holds 1.76 electrons, and the two across it 1.86 each on average; Br3's p orbital along the axis of Vzz holds 1.75 electrons, and the two across it 1.86 each on average. These counts move charge from anions to cations, so they compare only between sites with like neighbours, and to about 0.03 electron. In our tests an imbalance of under 0.2 electron followed the gradient poorly.", "Where the asymmetry is near 1, Vzz's sign and axis say little.", "The remaining notes are on the crystal's structure and ground state.", "The crystal's relaxation began in space group R3 with 10 atoms in the primitive cell, and didn't keep that symmetry.", "The magnetic order is undecided, since the lowest states are too close to rank with confidence. The spins lie 7.4 Å or more apart and hardly couple, so they would be paramagnetic at all but the lowest temperatures.", "The gap depends on the order: in r²SCAN+U+rVV10 and on the same k-points, another state, with opposed spins and no net moment, has a gap that is 0.21 eV wider.", "The electrons with a U may settle in several states, and this is the lowest that a search found in this cell."]}, "run_times": {"this_property": ["r²SCAN+U+rVV10 single point with electric field gradients (10 atoms, 144 k-points, spin-polarised): 24 s on 16 vCPUs (AMD EPYC).", "r²SCAN+U+rVV10 single point (10 atoms, 144 k-points, spin-polarised): 28 s on 16 vCPUs (AMD EPYC).", "Together these used 14 vCPU-minutes."]}}